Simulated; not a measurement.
{"formula": "Sr3Mg4In4", "space_group": "Immm", "property": "surface energy and work function", "of": {"face": "(0 0 1)", "terminations": ["2 Mg, with In at 0.76 Å beneath it as cut", "Sr, with SrIn2 at 2.04 Å beneath it as cut"]}, "method": {"name": "r²SCAN on a slab", "program": "dft", "known_error": "In our r²SCAN tests, work functions were 0.2 eV too low on average and up to 0.7 (37 faces of 16 crystals), and five elements' mean surface energies within 21% of measurement; compounds' are untested."}, "notes": ["The surface stress is rough: in our test on one face of a metal, it went from 0.8 to 1.9 N/m with the mesh and the thickness.", "The cut breaks 25.2 Sr–Mg (3.59 to 4.03 Å), 7.6 Sr–In (3.51 to 3.57 Å) and 5.0 Mg–In (3.00 Å) bonds per nm², for the two new faces together.", "The slab's two sides differ, so its energy and stress are their means, and any pair of numbers is in the order of the terminations.", "The slab is bare and stoichiometric. A learned potential (PET-OMat) chose its cut and starting positions, from which r²SCAN relaxed it, with its middle held. A reconstruction may have been missed, and no other thickness was tried."], "values": {"mean_surface_energy_J_per_m2": 0.73, "work_function_eV": [3.6, 2.21], "mean_tensile_surface_stress_averaged_over_directions_N_per_m": 0.4, "outer_atoms_move_out_from_slab_middle_A": [{"Mg": -0.25}, {"Sr": -0.11}]}, "structure": {"cell": {"a": 4.87, "b": 8.136, "c": 16.284}, "sites": [["Sr", "2a", 0, 0, 0], ["Sr", "4j", 0.5, 0, 0.3747], ["Mg", "8l", 0, 0.3096, 0.3272], ["In", "4h", 0, 0.1829, 0.5], ["In", "4i", 0, 0, 0.2193]], "relaxed_in": "r²SCAN", "starting_structure": "a calculated one from the Alexandria database", "slab": {"atoms": 22, "thickness_A": 16.3, "surface_cell": {"a": 4.87, "b": 8.14, "gamma": 90.0}}}, "ground_state": {"method": "r²SCAN", "program": "dft", "energy_above_hull_meV_per_atom": 13, "magnetic_order": "none"}, "notes_on_the_results": {"notes": ["Another cut of this face gives 0.72 J/m², as the mean of its two sides."]}, "run_times": {"this_property": ["The learned potential PET-OMat, first guess at the structure, which DFT may not use (11 atoms): 9 s on 4 vCPUs (Intel Xeon).", "The learned potential PET-OMat, screening and relaxations of candidate slabs, 3 runs (at most 112 atoms): from 42 s (1 face) to 5.1 min (13 faces) on 16 vCPUs (Intel Xeon), summing to 6.6 min.", "r²SCAN relaxation in a fixed cell, 4 runs (cell with vacuum): from 29 s (22 atoms, 40 k-points, 4 steps) to 85 s (44 atoms, 16 k-points, 5 steps) on 16 vCPUs (AMD EPYC), summing to 3.3 min.", "r²SCAN single point, 7 runs: from 30 s (11 atoms, 660 k-points) to 62 s (11 atoms, 756 k-points) on 16 vCPUs, summing to 5.8 min.", "Together these used 4.2 vCPU-hours.", "These runs were for 4 cuts of its faces together."]}}